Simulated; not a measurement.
{"formula": "ZrTaN", "space_group": "P4/nmm", "property": "vacancy", "of": {"defect": "Ta vacancy", "charge": 0}, "method": {"name": "r²SCAN supercell, relaxed in a fixed cell", "program": "dft", "known_error": "In 25 pure metals the vacancy's energy was 0.3 eV from the measured one on average and up to 1.1 eV off; no alloy or metallic compound was checked, and of magnetic compounds only two oxides, whose O vacancies were 0.3 and 0.9 eV too high."}, "notes": ["It is in a supercell of 48 atoms that repeats every 9.4 Å.", "The values leave out spin–orbit coupling."], "caution": "Some of these results are doubtful; see the notes after them.", "structure": {"origin_choice": 2, "cell": {"a": 3.34, "c": 7.779}, "sites": [["Zr", "2c", 0.25, 0.25, 0.1442], ["Ta", "2c", 0.25, 0.25, 0.5878], ["N", "2c", 0.25, 0.25, 0.859]], "relaxed_in": "r²SCAN", "starting_structure": "a calculated one from the Alexandria database"}, "values": {"formation_energy_with_its_atom_put_in_its_element_eV": 2.72, "the_same_with_no_atom_moved_eV": 3.84, "element_as": "bcc Ta (space group Im-3m)", "change_of_net_moment_muB": 0.0}, "ground_state": {"method": "r²SCAN", "program": "dft", "energy_above_hull_meV_per_atom": 33, "magnetic_order": "none"}, "notes_on_the_results": {"notes": ["Relaxing moves the nearest atom, N, by 0.14 Å outwards.", "A learned potential (PET-OMat) gave DFT its first guess, and found no other low minimum by pushing the atoms around this vacancy.", "The crystal lies above a mixture that has elemental Ta, so Ta's chemical potential in it may be above the element's, which would raise the energy by as much."]}, "run_times": {"this_property": ["The learned potential PET-OMat, relaxations of a supercell with a vacancy (47 atoms, 1 defect position): 17 s on 16 vCPUs (Intel Xeon).", "r²SCAN relaxation in a fixed cell, 2 runs (3×3×3 k-mesh): 28 s (48 atoms, 5 steps) and 30 s (47 atoms, 8 steps) on 16 vCPUs (Intel Xeon).", "r²SCAN single point, 3 runs (47 atoms): from 24 s (3×3×3 k-mesh, spin-polarised) to 45 s (200 k-points) on 16 vCPUs (AMD EPYC), summing to 94 s.", "r²SCAN single point (47 atoms, 3×3×3 k-mesh): 36 s on 4 vCPUs (Intel Xeon).", "r²SCAN single point, 2 runs (6 atoms): 4 s (216 k-points) and 5 s (1,600 k-points) on 4 vCPUs.", "Together these used 48 vCPU-minutes.", "Its runs, timed or not, include those on the perfect crystal, but not any shared ones behind its element's energy."]}}